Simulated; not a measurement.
{"formula": "C12H12N2O5S", "space_group": "P-1", "property": "refractive index and optical absorption", "method": {"name": "r²SCAN+rVV10 by independent particles, moved to HSE06's gap, without excitons, local fields, phonons or spin–orbit coupling", "program": "dft", "known_error": "In our tests on three crystals of molecules or rare-gas atoms the refractive index was 6 to 9% too high, partly because their relaxed cells are denser than the measured ones."}, "notes": ["Local fields, which are strong in a molecule or a molecular ion, would lower the index most along its bonds, and can halve the birefringence, though they hardly changed a carbonate's.", "The onsets rest on HSE06's gap, which is too narrow in such crystals, and leave out excitons, which lower a real edge and so take back much of that error, or reverse it. In our two tests, that gap lay 0.3 and 0.4 eV above the measured edge of absorption.", "Coordinates of k are in the reciprocal axes of the conventional cell."], "caution": "The crystal's structure or ground state is in some doubt; see the notes after the results.", "values": {"refractive_index_at_long_wavelengths": 1.92, "electronic_permittivity": 3.67, "refractive_index_at_589_nm": 2.09, "refractive_index_at_589_nm_by_polarisation": {"at 50° from b": 1.56, "at 36° from a": 2.02, "at 43° from c": 2.57}, "birefringence_at_long_wavelengths": 0.739, "birefringence_at_589_nm": 1.014, "abbe_number": null, "onset_of_direct_absorption_at_1_per_μm_eV": 2.55, "onset_above_band_gap_eV": 0.07, "onset_of_direct_absorption_at_10_per_μm_eV": 2.67, "direct_absorption_at_589_nm_per_μm": 0, "efficiency_of_an_ideal_solar_cell_0.5_μm_thick_by_direct_absorption_percent": 11.1}, "structure": {"cell": {"a": 5.556, "b": 10.484, "c": 10.557, "alpha": 89.35, "beta": 85.98, "gamma": 75.49}, "sites": [["C", "2i", 0.0986, 0.3356, 0.1181], ["C", "2i", 0.1031, 0.4901, 0.2848], ["C", "2i", 0.1081, 0.6397, 0.4421], ["C", "2i", 0.1185, 0.1235, 0.4299], ["C", "2i", 0.1199, 0.8007, 0.6013], ["C", "2i", 0.1351, 0.2838, 0.5857], ["C", "2i", 0.1431, 0.4385, 0.7441], ["C", "2i", 0.1458, 0.5934, 0.9073], ["C", "2i", 0.2206, 0.3756, 0.2122], ["C", "2i", 0.2309, 0.685, 0.5394], ["C", "2i", 0.246, 0.1649, 0.521], ["C", "2i", 0.2664, 0.4819, 0.8403], ["H", "2i", 0.1863, 0.25, 0.06], ["H", "2i", 0.1987, 0.0314, 0.3798], ["H", "2i", 0.2118, 0.8369, 0.6756], ["H", "2i", 0.2368, 0.6298, 0.9814], ["H", "2i", 0.2903, 1.0145, 0.8432], ["H", "2i", 0.3373, 0.0353, 0.1466], ["H", "2i", 0.4065, 0.3219, 0.2337], ["H", "2i", 0.426, 0.2711, 0.7001], ["H", "2i", 0.3898, 0.8833, 0.9156], ["H", "2i", 0.4123, 0.6248, 0.5613], ["H", "2i", 0.4284, 0.109, 0.5457], ["H", "2i", 0.4499, 0.4245, 0.8613], ["O", "2i", 0.0501, 0.1585, 0.8501], ["O", "2i", 0.1651, 0.0125, 0.1386], ["O", "2i", 0.3006, 0.8269, 0.2799], ["O", "2i", 0.3753, 0.7942, 0.0531], ["O", "2i", 0.4254, 0.9331, 0.84], ["N", "2i", 0.2207, 0.5296, 0.3777], ["N", "2i", 0.2507, 0.3286, 0.6765], ["S", "2i", 0.1988, 0.8616, 0.1553]], "relaxed_in": "r²SCAN+rVV10", "starting_structure": "a measured one from the Crystallography Open Database"}, "ground_state": {"method": "r²SCAN+rVV10", "program": "dft", "energy_above_hull_meV_per_atom": 194, "magnetic_order": "none"}, "notes_on_the_results": {"notes": ["Every transition is moved up by 0.63 eV, which makes the least direct gap 2.55 eV, as in HSE06. The band gap in HSE06 is 2.48 eV, and without phonons nothing is absorbed between the two.", "The transition across r²SCAN+rVV10's least direct gap, at the zone-boundary point k = (0.5, 0, 0.5), is weak: its Kane energy 2|p|²/m is 0.12 eV, as a mean over polarisations. The first transition at that point whose mean Kane energy is 1 eV or more lies 0.84 eV higher.", "Some polarisation reaches 1 per μm at 2.55 eV, and at 2.71 eV all of them do, a spread of 0.16 eV. The first polarisation lies at 34° from a and the last at 52° from a, 86° apart.", "Up to 10 eV, the mean ε₂, smoothed by 0.1 eV, has 5 peaks, of which the lowest in energy and the most prominent are 1.7 at 2.8 eV, 6.4 at 3.4 eV, 5.0 at 4.9 eV and 2.0 at 5.5 eV.", "The mean index rises by 0.4131 from 656 to 486 nm, for an Abbe number of 2.7, which doesn't count, since the crystal absorbs at or near those wavelengths.", "Sunlight (AM1.5G) offers 6.5 mA/cm² above the band gap of 2.48 eV, of which a film 500 nm thick on a mirror, with no reflection at its front, absorbs 5.5 by direct transitions. With only the radiative loss of a perfect absorber with that gap, a film's efficiency would be 11.1%.", "The remaining notes are on the crystal's structure and ground state.", "Its volume ends 5% smaller than in the measured structure from which it began. The calculation leaves out thermal and zero-point expansion.", "In our tests on crystals of molecules, so narrow a gap in r²SCAN+rVV10 was typically 25 to 40% narrower than HSE06's, which may itself be too narrow."]}, "run_times": {"this_property": ["HSE06 single point with band energies (64 atoms, 16 k-points, bands at 4 k-points): 50 s on 32 vCPUs (Intel Xeon).", "r²SCAN+rVV10 single point with independent-particle optics (64 atoms, 40 k-points, 254 bands, k·p interpolation between the k-points): 78 s on 16 vCPUs (Intel Xeon).", "r²SCAN+rVV10 single point with independent-particle optics (64 atoms, 40 k-points, 1 k-point for the optics, 82 empty bands): 24 s on 16 vCPUs (AMD EPYC).", "Together these used 54 vCPU-minutes."]}}